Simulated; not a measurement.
{"formula": "Rb4UBr7", "space_group": "C2/m", "property": "effective masses", "method": {"name": "r²SCAN+U without spin–orbit coupling or phonons, as the bare bands' conductivity masses, averaged over each edge's carriers at 300 K", "program": "The DFT code and BoltzTraP2 26.3.1"}, "notes": ["A carrier's mass is the harmonic mean over directions.", "The distance to the next band is the least at one k-point, among the states within 0.1 eV of the edge.", "A density-of-states mass is that of one band with both spins which would hold as many carriers.", "The moments are held in their order, which a real crystal may have lost at 300 K. Another order, even of nearly the same energy, can halve or double a heavy mass.", "Values are capped at 50 mₑ. A heavier mass is only rough, and the interpolation's noise can make it far too light.", "These masses can depend strongly on the U, and with the same U two codes differed by a quarter in one of our tests. Real carriers in such a crystal may hop as small polarons, which are left out.", "In reality an actinide's 5f bands are much changed by spin–orbit coupling and by correlation, which are left out, so the figures for any edge that is made of them are only a rough guide.", "Coordinates of k are in the reciprocal axes of the conventional cell.", "The remaining notes are on the crystal's structure and ground state.", "The ground state's moments on uranium are the spins alone, without the orbital moments that spin–orbit coupling brings. The real moments on uranium, and their order, may be quite different, or they may vanish.", "In our tests on UO₂, CeO₂ and CeF₃, the gap in r²SCAN+U was about 1 to 3 eV too narrow (against the measured gaps in Chen and Kaltsoyannis, J. Phys. Chem. C 126, 11426, 2022; Lukens et al., Chemical Science, 2023; and Itoh et al., Journal of Luminescence, 2009).", "With spin–orbit coupling a gap in r²SCAN+U is usually too narrow, so it needn't be nearer the real one than the gap without.", "r²SCAN+U can choose the wrong magnetic order, or give one to a crystal that really has none."], "caution": "Some of these results are doubtful; see the notes after them.", "values": {"electron_mass_mₑ": 2.0, "electron_masses_by_direction_mₑ": {"along b": 0.67, "at 3° from c": "over 50", "at 3° from the normal to the bc plane": "over 50"}, "electron_density_of_states_mass_mₑ": 3.6, "effective_density_of_conduction_states_at_300_K_per_cm3": 1.7e+20, "conduction_bottom_at": "zone-boundary point k = (0, 0, 0.5)", "distance_to_the_next_conduction_band_of_its_spin_eV": 0.17, "distance_to_the_conduction_bottom_of_the_other_spin_eV": 0.34, "hole_mass_mₑ": 10, "hole_masses_by_direction_mₑ": {"along b": 3.5, "along c": "over 50", "normal to the bc plane": "over 50"}, "hole_density_of_states_mass_mₑ": 6.7, "effective_density_of_valence_states_at_300_K_per_cm3": 4.3e+20, "valence_top_at": "Γ", "distance_to_the_next_valence_band_of_its_spin_eV": 0.0, "distance_to_the_valence_top_of_the_other_spin_eV": 2.1}, "structure": {"cell": {"a": 25.148, "b": 5.792, "c": 7.563, "beta": 106.22}, "sites": [["Rb", "4i", 0.2888, 0, 0.7854], ["Rb", "4i", 0.4142, 0, 0.3496], ["U", "2a", 0, 0, 0], ["Br", "2b", 0, 0.5, 0], ["Br", "4i", 0.0587, 0, 0.385], ["Br", "4i", 0.1087, 0, 0.9328], ["Br", "4i", 0.2813, 0, 0.2941]], "relaxed_in": "r²SCAN+U (U = 1 eV on uranium)", "starting_structure": "a calculated one from the Alexandria database"}, "ground_state": {"method": "r²SCAN+U", "program": "dft", "energy_above_hull_meV_per_atom": 99, "magnetic_order": "ferromagnetic", "kind_of_order_is_decided_in_this_method": false}, "notes_on_the_results": {"notes": ["The conduction band comes within 0.02 eV of its bottom at Γ too.", "Electrons, whose edge lies at the zone-boundary point k = (0, 0, 0.5): 0.67 mₑ along b, 430 at 3° from c and 2400 at 3° from the normal to the bc plane, with a harmonic mean of 2.00. Their band comes within 0.02 eV of that edge at Γ, where the gap counts as direct. Their density-of-states mass, that of one band with both spins which would hold as many carriers as all their valleys do, is 3.64 mₑ. At the edge's own wavevector, the next band of its spin lies 0.21 eV higher. Among the states within 0.1 eV of the edge, that vertical distance falls to about 0.17 eV. The other spin's edge lies about 0.34 eV higher.", "Holes, whose edge lies at Γ: 3.51 mₑ along b, 97 along c and over 1500 normal to the bc plane, with a harmonic mean of 10.1. Their density-of-states mass, that of one band with both spins which would hold as many carriers as all their valleys do, is 6.67 mₑ. At the edge's own wavevector, the next band of its spin lies 0.05 eV lower. Among the states within 0.1 eV of the edge, that vertical distance falls to zero. The other spin's edge lies about 2.10 eV lower.", "The remaining notes are on the crystal's structure and ground state.", "The magnetic order is undecided, since the lowest states are too close to rank with confidence."], "on_the_method": {"known_error": "We have no test on magnets or on bands as narrow as its holes', whose masses depend strongly on the functional and the U, and whose real carriers often hop as small polarons."}}, "run_times": {"this_property": ["r²SCAN+U single point with band energies, 6 runs (12 atoms, 120 k-points, spin-polarised): from 36 s (bands at 131 k-points) to 2.6 min (bands at 320 k-points) on 16 vCPUs, summing to 9.3 min.", "BoltzTraP2, band interpolation and Boltzmann transport (12 atoms, 7 bands, 398 irreducible k-points): 3 s on 4 vCPUs (Intel Xeon).", "Together these used 2.5 vCPU-hours."]}}